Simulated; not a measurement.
{"formula": "La2RhPt3As4", "space_group": "P-4m2", "property": "orbital make-up of the electronic states", "method": {"name": "r²SCAN, with Löwdin's projections of the states", "program": "our DFT code", "known_error": "In our tests on 61 crystals, our DFT code and VASP agreed within 0.05 eV on a centre and 1 point on a share nine times in ten, but another choice of orbitals often changes a share by 10 to 60% of itself, and typically moves a centre by 0.1 eV, or by 0.3 for an early metal's d and 0.7 for a metal's p."}, "notes": ["Our DFT code projects the states on free atoms' orbitals, made orthogonal by Löwdin's method, and our own script averages over energy, so counts and shares are approximate.", "A shell's centre is the mean energy of the middle 80% of its filled states, over all its element's atoms, and its marks are the means around their 10% and 90% points. Its count includes its share of the bonds, so a formally empty shell has one too.", "Energies are from the Fermi level, and states are counted down to −12 eV, or −17 for La 5d, As 4s and As 4p. A shell may have gaps between its marks, so its centre is a mean and needn't be a level. Weight in a distant band can pull a mark far out, and the centre too.", "Densities of states are of both spins, and are converged to about 5%, except beside narrow peaks and in dips. Those at the Fermi level are averaged over about 0.1 eV, so beside a steep edge they take in its tail.", "The rest of the states lies in shells that aren't named, such as most elements' outer s, or in no orbital, as between the atoms. Most metals' empty p shells aren't projected on, so their neighbours' counts and shares take in part of that weight.", "The d shell of La is wide enough to take in part of the neighbours' states, so its weight in the filled states and at the Fermi level can be too high.", "The f shell of La is empty in the free atom, so its count is mixed in from other states, and its weight in the filled states and at the Fermi level depends much on the projection.", "These states are calculated without spin–orbit coupling, which would split Pt 5d."], "values": {"filled_shells": {"La 5d": {"electrons_per_atom": 2.1, "centre_eV": -3.0, "lower_mark_eV": null, "upper_mark_eV": -0.4}, "La 4f": {"electrons_per_atom": 0.2, "centre_eV": -2.02, "lower_mark_eV": -5.2, "upper_mark_eV": -0.3}, "Rh 4d": {"electrons_per_atom": 8.3, "centre_eV": -2.3, "lower_mark_eV": -4.5, "upper_mark_eV": -0.4}, "Pt 5d": {"electrons_per_atom": 8.8, "centre_eV": -4.06, "lower_mark_eV": -6.0, "upper_mark_eV": -1.8}, "As 4s": {"electrons_per_atom": 1.6, "centre_eV": -11.82, "lower_mark_eV": -13.1, "upper_mark_eV": -4.8}, "As 4p": {"electrons_per_atom": 3.5, "centre_eV": -4.46, "lower_mark_eV": -6.9, "upper_mark_eV": -1.0}}, "states_at_the_fermi_level_per_eV_per_atom": 0.37, "mean_states_per_eV_per_atom_in_ranges_from_the_fermi_level": {"−1.5 to 0 eV": 0.53, "−0.3 to 0 eV": 0.66, "0 to 0.3 eV": 0.33, "0 to 1.5 eV": 0.37}, "shares_at_the_fermi_level_percent": {"Rh 4d": 28, "As 4p": 24, "Pt 5d": 19, "La 5d": 16, "As 4s": 3, "La 4f": 3, "the rest": 6}, "states_at_the_fermi_level_per_eV_per_atom_of_its_element": {"La 5d": 0.29, "La 4f": 0.057, "Rh 4d": 1.03, "Pt 5d": 0.24, "As 4s": 0.03, "As 4p": 0.23}}, "structure": {"cell": {"a": 4.444, "c": 9.882}, "sites": [["La", "2g", 0, 0.5, 0.2479], ["Rh", "1a", 0, 0, 0], ["Pt", "1b", 0.5, 0.5, 0], ["Pt", "2g", 0, 0.5, 0.6189], ["As", "1c", 0.5, 0.5, 0.5], ["As", "1d", 0, 0, 0.5], ["As", "2g", 0, 0.5, 0.871]], "relaxed_in": "r²SCAN", "starting_structure": "a calculated one from the Alexandria database"}, "ground_state": {"method": "r²SCAN", "program": "our DFT code", "energy_above_hull_meV_per_atom": 79, "magnetic_order": "none"}, "notes_on_the_results": {"notes": ["Part of La 5d lies far down, among the s bands, which pull its lower mark down to −9.1 eV, so that isn't given as a value.", "Within 1.5 eV of the Fermi level the density of states, per eV and atom and averaged over about 0.1 eV, is highest (0.93) at −0.30 eV. It stays above half of that from −0.62 to −0.08 eV. Within 1.5 eV of the Fermi level it is lowest (0.28) at +1.30 eV."]}, "run_times": {"this_property": ["Our DFT code, r²SCAN single point with density of states (10 atoms, 256 k-points, 1,575-point k-mesh for the density of states): 32 s on 16 vCPUs (AMD EPYC)."]}}